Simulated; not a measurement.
{"formula": "YPt7Sn2P2", "space_group": "I4/mmm", "property": "Bader charges", "method": {"name": "r²SCAN, with Bader's analysis of the density", "program": "our DFT code", "known_error": "In our tests on over 100 crystals, our DFT code's and VASP's mean charges of an element differed by 0.01 e in the median, and by about 0.3 e at most, in perchlorates, where our DFT code's match a calculation with all the electrons."}, "notes": ["Sites are numbered by element in the order of the structure's list, and are given only where an element's atoms differ by 0.05 e or more.", "A Bader charge is not an oxidation state: in a salt it's usually smaller, and in an alloy it also counts how the atoms share the space.", "Our own script averages the atoms' charges, and gives any maximum of the density on a bond between two like atoms of a non-metal or metalloid to those atoms.", "Electrons between the atoms, as in an electride, count as an atom's unless the density has a maximum there.", "The values leave out spin–orbit coupling."], "values": {"mean_charges_e": {"Y": 1.79, "Pt": -0.58, "Sn": 0.81, "P": 0.32}, "charges_of_unlike_sites_e": {"Pt1": -0.78, "Pt2": -0.86, "Pt3": -0.39}, "mean_basin_volumes_Å3": {"Y": 11.9, "Pt": 20.6, "Sn": 21.1, "P": 15.2}}, "structure": {"cell": {"a": 3.912, "c": 29.921}, "sites": [["Y", "2a", 0, 0, 0], ["Pt", "2b", 0, 0, 0.5], ["Pt", "4e", 0, 0, 0.3054], ["Pt", "8g", 0, 0.5, 0.0742], ["Sn", "4e", 0, 0, 0.213], ["P", "4e", 0, 0, 0.3819]], "relaxed_in": "r²SCAN", "starting_structure": "a calculated one from the Alexandria database"}, "ground_state": {"method": "r²SCAN", "program": "our DFT code", "energy_above_hull_meV_per_atom": 70, "magnetic_order": "none"}, "run_times": {"this_property": ["Our DFT code, r²SCAN single point with Bader charges (12 atoms, 400 k-points): 22 s on 4 vCPUs (AMD EPYC)."]}}